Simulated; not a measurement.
{"formula": "Zn4SeS3", "space_group": "P-43m", "property": "a dopant's or impurity's charge states, levels and formation energy", "of": {"defect": "Sb on S's site"}, "series": ["Guests on S's site in Zn4SeS3 (P-43m)", "Sb on S's site in different crystals"], "results": {"r²SCAN": {"method": {"name": "r²SCAN supercell at one k-point, searched from several starting structures in PBEsol, corrected for its size, and set against HSE06's band edges, with the energies of the states that are stable or nearly so from a larger supercell of 96 atoms", "program": "VASP 6.6.1 for the supercells and the alignment of the band edges, and our DFT code for the host's permittivities, gap in HSE06 and competing phases, with our own scripts for the search, the relaxations and the size correction", "known_error": "As it's run here, 23 levels of single acceptors were 0.20 eV from measured ones on average, or 48% of their mean depth, and mostly too deep. It gave no value for 1 more, which may be the harder ones. The tests of the method as it's run here weren't blind: the calculation, and our rules for which values count, were refined after results on those cases had been seen, though nothing was fitted to them. With earlier builds and no larger supercell, a blind test missed our pass mark on 15 acceptors, whose depths were 0.20 eV from measured ones on average (75% of the mean depth), and mostly too large. Localised holes have come out as much as 0.8 eV too deep, which for Zn in Ga₂O₃ was 108% of the measured depth. Formation energies were checked only for 8 interstitial 3d metals in Si, and were 0.43 eV (16%) from measured ones on average, and mostly too low.", "formation_energies": "They are VASP's, all raised by 0.03 eV, which is our DFT code's difference from it on single points at a charge of −1, each with its own elements. That is because VASP's PAW files here are lighter."}, "values": {"host_band_gap_in_HSE06_eV": 3.03, "stable_charges": null, "transition_levels": [{"charges": "+5/+3", "above_valence_band_eV": null, "below_conduction_band_eV": null}, {"charges": "+3/+2", "above_valence_band_eV": null, "below_conduction_band_eV": null}, {"charges": "+2/+1", "above_valence_band_eV": 0.14, "below_conduction_band_eV": 2.89}, {"charges": "+1/0", "above_valence_band_eV": null, "below_conduction_band_eV": null}, {"charges": "0/-1", "rests_on": "the carrier's orbital in the distorted cell without it, which avoids self-interaction", "above_valence_band_eV": 1.48, "below_conduction_band_eV": 1.56, "kind": "hole localised at the defect"}], "formation_energy_with_fermi_level_at_valence_band_top_eV": {"+5": 0.41, "+4": 0.65, "+3": null, "+2": 0.49, "+1": 0.63, "0": 1.45, "-1": 2.93}, "formation_energy_with_fermi_level_in_mid_gap_eV": 1.41, "growth_for_these_energies": {"favours_the_defect": "most", "chemical_potentials_from_elements_at_0_K_eV": {"Sb": -0.15, "S": -1.97}, "in_equilibrium_with": ["the phases into which the crystal would decompose, in its place", "elemental Zn", "solid ZnSb₂ (structure by analogy)", "solid ZnS from the Materials Project"]}, "unpaired_electrons": {"+5": 0, "+3": 0, "+2": 1, "+1": 2, "0": 1, "-1": 0}}, "bader_charges": {"method": "Bader's partition of r²SCAN's density in our DFT code, on VASP's structures and spins, in units of e. They are usually much smaller than formal charges.", "by_the_cell's_charge": {"+5": {"guest": 1.22, "atom_that_it_replaces": -0.97, "nearest_neighbours": [{"element": "Se", "count": 1, "mean_charge": -0.66, "in_the_perfect_crystal": -0.84}, {"element": "S", "count": 2, "mean_charge": -0.88, "in_the_perfect_crystal": -0.97}]}, "+2": {"guest": 0.07, "atom_that_it_replaces": -0.97, "nearest_neighbours": [{"element": "Zn", "count": 4, "mean_charge": 0.83, "in_the_perfect_crystal": 0.93}, {"element": "Se", "count": 1, "mean_charge": -0.71, "in_the_perfect_crystal": -0.84}]}, "+1": {"guest": -0.16, "atom_that_it_replaces": -0.97, "nearest_neighbours": [{"element": "Zn", "count": 4, "mean_charge": 0.79, "in_the_perfect_crystal": 0.93}]}, "−1": {"guest": -0.56, "atom_that_it_replaces": -0.97, "nearest_neighbours": [{"element": "Zn", "count": 4, "mean_charge": 0.71, "in_the_perfect_crystal": 0.93}]}}}, "second_code": {"method": "Our DFT code repeated the stable states in r²SCAN as single points on VASP's structures and spins, with its own PAW files and its own energies of the elements. It then searched each for a lower electronic state, with the spin free and the atoms held. The structures, the band edges, any change in a larger supercell and any hydrogen-like estimate are taken from the first calculation, so those aren't checked. For a localised carrier only the closed shell at its structure was repeated, since its energy is taken from that.", "levels_above_valence_band": {"(+2/+1)": {"VASP_eV": 0.14, "dft_eV": 0.15, "difference_as_percent_of_the_gap": 0.5}, "(0/−1)": {"VASP_eV": 1.48, "dft_eV": 1.46, "difference_as_percent_of_the_gap": -0.7}}, "formation_energy_from_the_elements_in_mid_gap": {"VASP_eV": 3.2, "dft_eV": 3.23, "difference_as_percent": 0.8}, "search_by_charge": {"+5": "It found no state more than 0.05 eV lower.", "+2": "It found no state more than 0.05 eV lower.", "+1": "It found no state more than 0.05 eV lower.", "−1": "It found no state more than 0.05 eV lower."}}}, "HSE06": {"method": {"name": "HSE06 supercell at one k-point, with the atoms relaxed from where r²SCAN left them after a search in PBEsol, and corrected for its size, with r²SCAN's changes of energy in a larger supercell of 96 atoms", "program": "Our DFT code, after the semilocal runs in VASP 6.6.1, with our own scripts for the search, the relaxations and the size correction", "known_error": "As it's run here, 22 levels of single acceptors were 0.12 eV from measured ones on average, or 29% of their mean depth. It gave no value for 2 more, which may be the harder ones. The tests of the method as it's run here weren't blind: the calculation, and our rules for which values count, were refined after results on those cases had been seen, though nothing was fitted to them. It usually binds a localised hole less deeply than the study in r²SCAN does."}, "values": {"host_band_gap_eV": 3.03, "stable_charges": null, "transition_levels": [{"charges": "+5/+2", "above_valence_band_eV": null, "below_conduction_band_eV": null}, {"charges": "+2/+1", "above_valence_band_eV": 0.27, "below_conduction_band_eV": 2.76}, {"charges": "+1/0", "above_valence_band_eV": 0.8, "below_conduction_band_eV": 2.23}, {"charges": "0/-1", "above_valence_band_eV": 1.42, "below_conduction_band_eV": 1.62}]}}, "DD-RSH-CAM": {"method": {"name": "DD-RSH-CAM supercell at one k-point, with the atoms relaxed from where r²SCAN left them after a search in PBEsol, and corrected for its size, with r²SCAN's changes of energy in a larger supercell of 96 atoms", "program": "Our DFT code, after the semilocal runs in VASP 6.6.1, with our own scripts for the search, the relaxations and the size correction", "known_error": "As it's run here, 20 levels of single acceptors were 0.53 eV from measured ones on average, or 122% of their mean depth, and mostly too deep. We count that as a miss. It gave no value for 4 more, which may be the harder ones. The tests of the method as it's run here weren't blind: the calculation, and our rules for which values count, were refined after results on those cases had been seen, though nothing was fitted to them. Localised holes have come out over 1 eV too deep, which for Li in MgO is over 150% of the measured depth."}, "values": {"host_band_gap_eV": 3.71, "stable_charges": null, "transition_levels": [{"charges": "+5/+2", "above_valence_band_eV": null, "below_conduction_band_eV": null}, {"charges": "+2/+1", "above_valence_band_eV": 0.67, "below_conduction_band_eV": 3.03}, {"charges": "+1/0", "above_valence_band_eV": 1.21, "below_conduction_band_eV": 2.5}, {"charges": "0/-1", "above_valence_band_eV": 1.84, "below_conduction_band_eV": 1.87}], "capture_of_a_carrier": {"charge_before": 0, "captures": "electron", "zero_phonon_line_eV": 1.87, "relaxation_energy_eV": 0.48, "mean_phonon_energy_meV": 25, "huang_rhys_factor": 19.4, "classical_barrier_to_nonradiative_capture_eV": 1.0, "emission_peak_if_radiative_eV": 1.39, "emission_width_at_300_K_eV": 0.38}}}}, "formation_energy_from_the_elements_in_mid_gap": {"about": "The guest comes from its element at 0 K, and any atom that it replaces returns to its own, so no compound limits their chemical potentials. The Fermi level is in the middle of HSE06's gap, and each method has its own lowest charge there. The elements have r²SCAN's structures and magnetic orders in each method, but for weak moments and moves worth under 0.05 eV, and any change that r²SCAN found in a larger supercell is added in each. Unless it's noted otherwise, the r²SCAN and rev-vdW-DF2 values are VASP's, shifted by our DFT code's difference from it on single points in r²SCAN. The HSE06 value comes from the same code and supercells as its levels, with no dispersion forces. The rev-vdW-DF2 value comes from single points in VASP on r²SCAN's structures and spins, at each charge within 0.5 eV of the lowest in r²SCAN. HSE06's and rev-vdW-DF2's formation energies haven't been checked against measurements.", "r²SCAN": {"program": "VASP, shifted towards our DFT code", "charge": -1, "energy_eV": 3.23}, "HSE06": {"no_value": "It isn't settled in this method."}, "rev-vdW-DF2": {"program": "VASP, shifted towards our DFT code", "charge": -1, "energy_eV": 3.16}, "agreement": {"on_the_sign": "they agree", "spread_eV": 0.07, "spread_as_percent_of_the_mean_size": 2}}, "explaining_quantities": {"about": "These are for the first supercell, and the charges that came out stable, except those whose energy is only an estimate. Each functional relaxes from the last one's structure, and stops once it's predicted to gain under 8 meV more (16 in r²SCAN, after its first step), so distances may be a few hundredths of an Å off its own minimum, or still the last one's. One k-point can split bonds that should be equal, by as much as 6% for a soft centre in a narrow gap, and so a splitting of that size doesn't show a real distortion. A guest's move off its site may be false too. Orbitals are Kohn–Sham ones at the supercell's one k-point, which misses the band edges, and count from that functional's own valence-band top with no correction for the cell's charge, so they aren't transition levels. The nearest atoms needn't all be bonded.", "host_band_edges_on_r²SCAN's_structure_with_the_mean_potentials_aligned": {"r²SCAN": {"valence_band_top_eV": 0.0, "conduction_band_bottom_eV": 2.4}, "HSE06": {"valence_band_top_eV": -0.42, "conduction_band_bottom_eV": 2.62}}, "host_static_permittivity_in_r²SCAN_principal_values": [8.8, 8.8, 8.8], "r²SCAN": {"moments_and_shares": "within VASP's atomic spheres", "nearest_atoms_of_the_replaced_atom_Å": {"Zn": [2.34, 2.34, 2.34, 2.34]}, "by_charge": {"+5": {"is_settled": false, "nearest_atoms_Å": {"S": [2.51, 2.53], "Se": [2.54], "Zn": [3.24]}, "guest_off_its_site_Å": 1.86, "largest_move_of_a_host_atom_Å": 2.86, "the_cell's_moment_μB": 0, "highest_filled_orbital": {"eV": -0.51, "percent_on_the_guest": 0}, "lowest_empty_orbital": {"eV": 2.18, "percent_on_the_guest": 42}}, "+2": {"is_settled": false, "no_atom_moved_in_this_functional": true, "nearest_atoms_Å": {"Zn": [2.66, 2.68, 2.73, 2.95], "Se": [2.76]}, "guest_off_its_site_Å": 0.38, "largest_move_of_a_host_atom_Å": 0.73, "the_cell's_moment_μB": 1, "moment_on_the_guest_μB": 0.27, "highest_filled_orbital": {"eV": 0.0, "percent_on_the_guest": 30}, "lowest_empty_orbital": {"eV": 0.74, "percent_on_the_guest": 37}}, "+1": {"is_settled": false, "no_atom_moved_in_this_functional": true, "nearest_atoms_Å": {"Zn": [2.62, 2.63, 2.65, 2.65]}, "guest_off_its_site_Å": 0.01, "largest_move_of_a_host_atom_Å": 0.33, "the_cell's_moment_μB": 2, "moment_on_the_guest_μB": 0.51, "highest_filled_orbital": {"eV": -0.06, "percent_on_the_guest": 29}, "lowest_empty_orbital": {"eV": 0.73, "percent_on_the_guest": 36}}, "0": {"is_settled": false, "nearest_atoms_Å": {"Zn": [2.52, 2.52, 2.6, 2.6]}, "guest_off_its_site_Å": 0.04, "largest_move_of_a_host_atom_Å": 0.26, "percent_of_the_trapped_carrier_on_the_guest": 36}, "-1": {"is_settled": false, "no_atom_moved_in_this_functional": true, "nearest_atoms_Å": {"Zn": [2.49, 2.49, 2.49, 2.5]}, "guest_off_its_site_Å": 0.01, "largest_move_of_a_host_atom_Å": 0.16, "the_cell's_moment_μB": 0, "highest_filled_orbital": {"eV": 0.77, "percent_on_the_guest": 32}, "lowest_empty_orbital": {"eV": 3.84, "percent_on_the_guest": 1}}}}, "HSE06": {"moments_and_shares": "Hirshfeld's and Voronoi's, in our DFT code", "nearest_atoms_of_the_replaced_atom_Å": {"Zn": [2.34, 2.34, 2.34, 2.34]}, "by_charge": {"+5": {"is_settled": false, "nearest_atoms_Å": {"S": [2.5, 2.51], "Se": [2.56], "Zn": [3.21]}, "guest_off_its_site_Å": 1.87, "largest_move_of_a_host_atom_Å": 2.85, "the_cell's_moment_μB": 0, "highest_filled_orbital": {"eV": -0.53, "percent_on_the_guest": 0}, "lowest_empty_orbital": {"eV": 2.88, "percent_on_the_guest": 37}}, "+2": {"is_settled": false, "nearest_atoms_Å": {"Zn": [2.7, 2.72, 2.75, 2.99], "Se": [2.71]}, "guest_off_its_site_Å": 0.43, "largest_move_of_a_host_atom_Å": 0.74, "the_cell's_moment_μB": 1, "moment_on_the_guest_μB": 0.49, "highest_filled_orbital": {"eV": 0.17, "percent_on_the_guest": 36}, "lowest_empty_orbital": {"eV": 1.41, "percent_on_the_guest": 42}}, "+1": {"is_settled": false, "nearest_atoms_Å": {"Zn": [2.67, 2.67, 2.69, 2.71]}, "guest_off_its_site_Å": 0.01, "largest_move_of_a_host_atom_Å": 0.38, "the_cell's_moment_μB": 2, "moment_on_the_guest_μB": 0.99, "highest_filled_orbital": {"eV": 0.11, "percent_on_the_guest": 35}, "lowest_empty_orbital": {"eV": 1.45, "percent_on_the_guest": 42}}, "0": {"is_settled": false, "nearest_atoms_Å": {"Zn": [2.52, 2.53, 2.64, 2.64]}, "guest_off_its_site_Å": 0.07, "largest_move_of_a_host_atom_Å": 0.28, "the_cell's_moment_μB": 1, "moment_on_the_guest_μB": 0.47, "highest_filled_orbital": {"eV": 0.62, "percent_on_the_guest": 35}, "lowest_empty_orbital": {"eV": 1.67, "percent_on_the_guest": 40}}, "-1": {"is_settled": false, "nearest_atoms_Å": {"Zn": [2.49, 2.49, 2.49, 2.49]}, "guest_off_its_site_Å": 0.01, "largest_move_of_a_host_atom_Å": 0.15, "the_cell's_moment_μB": 0, "highest_filled_orbital": {"eV": 0.86, "percent_on_the_guest": 35}, "lowest_empty_orbital": {"eV": 4.52, "percent_on_the_guest": 1}}}}, "DD-RSH-CAM": {"moments_and_shares": "Hirshfeld's and Voronoi's, in our DFT code", "nearest_atoms_of_the_replaced_atom_Å": {"Zn": [2.34, 2.34, 2.34, 2.34]}, "by_charge": {"+5": {"is_settled": false, "nearest_atoms_Å": {"S": [2.48, 2.49], "Se": [2.55], "Zn": [3.19]}, "guest_off_its_site_Å": 1.86, "largest_move_of_a_host_atom_Å": 2.83, "the_cell's_moment_μB": 0, "highest_filled_orbital": {"eV": -0.51, "percent_on_the_guest": 0}, "lowest_empty_orbital": {"eV": 3.46, "percent_on_the_guest": 37}}, "+2": {"is_settled": false, "nearest_atoms_Å": {"Se": [2.71], "Zn": [2.73, 2.75, 2.77, 2.97]}, "guest_off_its_site_Å": 0.44, "largest_move_of_a_host_atom_Å": 0.78, "the_cell's_moment_μB": 1, "moment_on_the_guest_μB": 0.52, "highest_filled_orbital": {"eV": 0.31, "percent_on_the_guest": 38}, "lowest_empty_orbital": {"eV": 2.05, "percent_on_the_guest": 44}}, "+1": {"is_settled": false, "nearest_atoms_Å": {"Zn": [2.68, 2.69, 2.7, 2.71]}, "guest_off_its_site_Å": 0.0, "largest_move_of_a_host_atom_Å": 0.4, "the_cell's_moment_μB": 2, "moment_on_the_guest_μB": 1.03, "highest_filled_orbital": {"eV": 0.22, "percent_on_the_guest": 38}, "lowest_empty_orbital": {"eV": 2.06, "percent_on_the_guest": 43}}, "0": {"is_settled": false, "nearest_atoms_Å": {"Zn": [2.54, 2.54, 2.63, 2.63]}, "guest_off_its_site_Å": 0.07, "largest_move_of_a_host_atom_Å": 0.28, "the_cell's_moment_μB": 1, "moment_on_the_guest_μB": 0.49, "highest_filled_orbital": {"eV": 0.78, "percent_on_the_guest": 38}, "lowest_empty_orbital": {"eV": 2.27, "percent_on_the_guest": 41}}, "-1": {"is_settled": false, "nearest_atoms_Å": {"Zn": [2.51, 2.51, 2.51, 2.51]}, "guest_off_its_site_Å": 0.01, "largest_move_of_a_host_atom_Å": 0.17, "the_cell's_moment_μB": 0, "highest_filled_orbital": {"eV": 1.06, "percent_on_the_guest": 37}, "lowest_empty_orbital": {"eV": 5.16, "percent_on_the_guest": 1}}}}}, "structure": {"host": {"relaxed_in": "r²SCAN", "relaxed_by": "our DFT code", "cell": {"a": 5.459}, "sites": [["Zn", "4e", 0.2564, 0.2564, 0.2564], ["Se", "1a", 0, 0, 0], ["S", "3c", 0, 0.5, 0.5]], "starting_structure": "an ordered model of a disordered alloy, made by putting other elements into a structure from the Materials Project or the Crystallography Open Database and relaxing it with the learned potential PET-OMat"}, "defect_in_r²SCAN": {"supercell_vectors_Å": [[-5.459, -5.459, 5.459], [-5.459, 5.459, 5.459], [-5.459, 0.0, -10.918]], "the_16_nearest_atoms_from_the_guest_by_charge_Å": {"+5, not settled": [["S", 1.68, -1.05, 1.55], ["S", 1.7, 1.55, -1.04], ["Se", -1.04, 1.63, 1.66], ["Zn", 3.21, 0.25, 0.31], ["Zn", -2.46, 3.03, 0.16], ["Zn", -2.46, 0.14, 3.07], ["Zn", -2.84, 0.54, -2.71], ["Zn", 0.67, -2.76, -2.77], ["Zn", -2.85, -2.76, 0.55], ["Zn", 0.22, 3.16, -2.5], ["Zn", 3.08, -2.63, 0.18], ["Zn", 3.14, 0.15, -2.61], ["Zn", 0.28, -2.54, 3.19], ["Se", -0.99, 1.54, -3.75], ["Se", -0.99, -3.76, 1.58], ["Zn", 0.56, 2.96, 3.0]], "+2, not settled": [["Zn", -1.62, -1.72, 1.23], ["Zn", -1.68, 1.22, -1.7], ["Zn", 2.21, 1.13, 1.11], ["Se", 0.05, 1.96, 1.95], ["Zn", 1.8, -1.65, -1.65], ["Se", 0.19, -2.91, 2.36], ["Se", 0.06, 2.39, -2.91], ["S", -2.82, 2.53, -0.23], ["S", -2.82, -0.29, 2.54], ["S", 3.07, -0.36, 2.53], ["S", 3.05, 2.56, -0.39], ["Se", 0.07, -2.88, -2.83], ["S", -2.72, -0.3, -3.02], ["S", -2.73, -3.05, -0.23], ["Zn", -1.29, 0.92, 3.78], ["Zn", -1.31, 3.81, 0.96]], "+1, not settled": [["Zn", 1.66, -1.43, -1.43], ["Zn", -1.68, -1.43, 1.44], ["Zn", 1.68, 1.45, 1.45], ["Zn", -1.7, 1.45, -1.43], ["Se", -0.03, -2.68, -2.67], ["Se", 0.02, -2.68, 2.68], ["Se", -0.04, 2.7, -2.68], ["Se", 0.02, 2.7, 2.7], ["S", 2.82, -0.02, 2.78], ["S", 2.82, 0.02, -2.77], ["S", 2.81, 2.79, -0.03], ["S", -2.83, -0.02, -2.77], ["S", 2.82, -2.78, 0.0], ["S", -2.84, 0.02, 2.78], ["S", -2.84, -2.78, 0.0], ["S", -2.83, 2.8, 0.04]], "0, not settled": [["Zn", 1.49, -1.42, -1.46], ["Zn", 1.5, 1.41, 1.46], ["Zn", -1.68, 1.37, -1.43], ["Zn", -1.66, -1.41, 1.42], ["Se", -0.06, 2.69, -2.7], ["Se", -0.04, -2.72, 2.7], ["S", 2.74, 2.77, 0.01], ["S", 2.75, -2.78, -0.02], ["Se", -0.05, -2.78, -2.77], ["Se", -0.01, 2.77, 2.78], ["S", 2.77, -0.01, -2.79], ["S", 2.76, -0.01, 2.81], ["S", -2.84, 2.76, 0.02], ["S", -2.84, -2.79, -0.01], ["S", -2.85, 0.0, 2.78], ["S", -2.86, -0.03, -2.8]], "-1, not settled": [["Zn", 1.48, -1.43, -1.4], ["Zn", -1.48, -1.43, 1.4], ["Zn", -1.49, 1.42, -1.41], ["Zn", 1.48, 1.42, 1.42], ["S", 2.77, -0.01, -2.76], ["S", -2.77, -0.01, 2.76], ["Se", -0.01, 2.79, -2.78], ["S", 2.78, 2.79, 0.02], ["S", 2.77, 0.01, 2.8], ["Se", 0.01, 2.79, 2.78], ["S", -2.78, 2.79, -0.02], ["S", -2.78, 0.01, -2.79], ["S", 2.78, -2.8, 0.0], ["Se", 0.0, -2.79, -2.79], ["Se", -0.01, -2.79, 2.79], ["S", -2.79, -2.8, 0.0]]}}}, "notes": {"on all the methods": ["Charges from +5 to −1 were calculated, in a supercell of 48 atoms whose images lie 9.5 Å apart. There, at one mean-value k-point, away from Γ, VASP relaxed 108 defect structures with PBEsol, and then, with r²SCAN, the best at each charge that the defect held. A relaxation stops, often at its first step in the second functional, once it is predicted to gain under 4 meV more in the first or 8 meV in the second (16 after its first step), and that gain is counted. One that runs out of steps may have up to 50 meV left. The size correction (after Kumagai and Oba) uses a static permittivity of 8.8. Of the structures in PBEsol, 60 began from random distortions, at charges of +5, +4, +3, +2, +1, 0 and −1. Where PBEsol left other forms near the best there, the lowest few were relaxed in r²SCAN too. Last, twelve in PBEsol began from the best structure of a nearby charge, which led to a lower state at a charge of +5. That stage, with its finds carried to nearby charges, lowered the first supercell's own state by 0.87 eV at +5 and 0.24 eV at +3. Since the first supercell's size can decide between close structures, one more of them, at a charge of +2, was relaxed in r²SCAN in a larger one too. No clearly lower state came of that.", "No charge more positive than +5 was calculated, though it may reach one, so a level may be missing, and the formation energy too high.", "Only the nearest neighbours are listed, so longer bonds may be left out.", "Every value leaves out spin–orbit coupling, which in r²SCAN narrows the host's gap by 0.05 eV (2%).", "The host was relaxed with its symmetry kept. On a coarser k-mesh that both codes took, VASP's gap with the supercell's PAW files differs from our DFT code's in HSE06 by −0.020 eV (−0.7%), and in DD-RSH-CAM by −0.018 eV (−0.5%).", "DD-RSH-CAM's share of exact exchange comes from the electronic permittivity in r²SCAN, and wasn't made self-consistent. Fitted to the screening in the random-phase approximation on r²SCAN's bands, its inverse range is 1.28 Å⁻¹.", "The search can still miss a lower structure. In 91 settled defects of a random sample, twelve further random starting structures at each charge that they held lowered the least energy at some Fermi level by over 0.1 eV in 11, in r²SCAN's first supercell. The median of those falls was 0.4 eV (17% of the gap), and the largest 1.9 eV. Counting unstable charges too, 27 of 424 states fell by over 0.1 eV. This record's values include no such further random structures.", "At a charge of +3, the search's last stage replaced its earlier state, for a gain of under 0.5 eV. That earlier state could still be the lower in a larger supercell or a hybrid.", "To scale any error here, 0.1 eV is 3.3% of this crystal's gap in HSE06. The tests and other runs of ours that the methods' notes cite mostly used earlier builds of the programs."], "on r²SCAN": ["Aligned by the mean electrostatic potential, HSE06's valence-band top lies 0.42 eV below r²SCAN's, and its conduction-band bottom 0.22 eV above r²SCAN's, whose gap is 2.40 eV with the supercell's settings. Unless it is said below, a deep level stays put while those edges move, so its depth changes by that edge's shift.", "With r²SCAN, VASP also relaxed the states that are stable or nearly so in a larger supercell, of 96 atoms whose images lie 13.4 Å apart, and corrected them likewise. That changed their energies by +0.50 eV at +5, +0.15 eV at +4, +0.35 eV at +3, +0.07 eV at +2, −0.03 eV at +1, 0.00 eV at 0, −0.03 eV at 0 with the hole trapped and 0.00 eV at −1. The results include those changes, while the structures and the relaxation that follows a capture are the first cell's. Any other charge takes the change of the nearest one that was repeated without a trapped carrier. Counting from the valence-band top, the first cell alone gave (+5/+2) at 0.17 eV; (+2/+1) at 0.24 eV; (+1/0) unsettled at 0.83 eV; (0/−1) at 1.44 eV. Not all of that is settled. A still larger cell might move (+5/+2) and (+2/+1) by up to as much again, either way.", "The level (+1/0) isn't settled, since if the localised hole comes out too deep, it comes out too near the valence band. The crossing (+1/−1) doesn't depend on that, and lies 1.15 eV above the valence-band top. At the level (0/−1) the hole is localised on a single Sb (one with 4 Zn neighbours). Its energy is taken from the orbital that it empties, in the distorted cell with that orbital filled, since r²SCAN would spread it out, and moves with the valence-band top from r²SCAN to HSE06.", "At a charge of −1, it has 4 Zn at 2.49 Å, where S had 4 Zn at 2.34 Å. At a charge of +1, with two unpaired electrons and 43% of the atoms' spin on one Sb, it has 4 Zn at 2.62 to 2.65 Å, where S had 4 Zn at 2.34 Å. At a charge of +2, with one unpaired electron and 44% of the atoms' spin on one Sb, it has 4 Zn at 2.66 to 2.95 Å and 1 Se at 2.76 Å, where S had 4 Zn at 2.34 Å, and lies 0.4 Å off the site, and one Se atom has moved 0.7 Å towards the defect's site. At a charge of +5, it has 2 S at 2.52 Å and 1 Se at 2.54 Å, where S had 4 Zn at 2.34 Å (of which 4 Zn are now 3.24 to 4.00 Å away), and lies 1.9 Å off the site, and one Zn atom has moved 2.9 Å away from the defect's site. At a charge of 0 the defect has the localised hole. 36% of its orbital is on one Sb, with 21% in all on two Zn and 17% in all on two Se nearby. The Sb's 4 bonds to Zn, of 2.49 Å, lengthen by between 0.03 and 0.11 Å.", "At a charge of +3 it or the atoms near it can rearrange, but the best such structure that was found misses being stable by 0.28 eV where it comes nearest: it has 4 Zn at 2.75 to 3.00 Å and 2 Se at 2.77 Å, where S had 4 Zn at 2.34 Å, and lies 0.4 Å off the site, and 2 Se atoms have moved 0.8 Å towards the defect's site.", "These energies put the crystal 8 meV per atom above its competing phases of other formulas, which is within the functional's error, so it is taken as level with them, which narrows the chemical potentials' range or fixes them.", "The following capture's numbers are only for information, and aren't settled, since the carrier is loosely trapped, and in an earlier test in GaN such a one's emission came out 0.8 eV too low, or 23% of its gap. At a charge of 0 the defect can capture an electron from the conduction-band bottom, which frees 1.56 eV. The atoms then move, by 2.9 amu^½ Å in mass-weighted distance, and give 0.37 eV to phonons, so the emission peaks at 1.19 eV. Of that relaxation, 0.12 eV is the correction for the cell's size, mostly for the ions' polarisation beyond it. The motion and its forces are only those within the cell. By the forces that set off that motion, the phonons' mean energy is 25 meV, and so the Huang–Rhys factor is 15. That makes the band 0.23 eV wide at half its height in the cold, and 0.34 eV at 300 K. The two states' parabolas cross 0.95 eV up, which is the classical barrier to capture without light. Any error in HSE06's gap passes into these energies.", "That near the valence-band top, and at so high a charge, (+2/+1) may not lie in the gap at all, given the error of the correction for the cell's size. At a charge of +5 the correction for the cell's size is 4.2 eV. It takes the charge as a point, and hasn't been tested here at so high a charge, so what rests on that state is less sure than usual.", "The closed shell at a charge of +3 came out unstable beside a stable open one, from whose structure it may not have been started. So a lower form or spin of it may have been missed, and its energy and levels aren't settled.", "These numbers aren't settled, and are only for information. The charges that came out stable are +5, +2, +1, 0 and −1. With the Fermi level at the valence-band top, the formation energy came out at 0.74 eV at a charge of +3. Counted from the valence-band top, the runs put the level (+5/+2) at 0.03 eV and the level (+1/0) at 0.83 eV.", "With the Fermi level less than 0.10 eV below the conduction-band bottom its energy is below zero, so it would form until it had pushed the Fermi level back.", "The size correction reaches 4.2 eV in the first supercell, so the energy at a charge of +5, +4 and +3 is less sure. The level (+2/+1) lies inside r²SCAN's own valence band, and would leave the gap if it moved with that edge to HSE06's. In GaN, two holes that spread as far over their neighbours as this one still came out about 0.2 eV too deep, or 6% of its gap, in the larger supercell. HSE06 often makes so wide a gap too narrow, by a few tenths of an eV or, in the widest, by over 2 eV, so levels may lie further from one edge or both than is given, and one just inside the true gap may be missed. The edges' error also passes into the formation energies of charged states, and of those with a shallow or localised carrier.", "The chemical potentials rest on energies at 0 K in r²SCAN, by our DFT code, of the elements, the host and any competing phases, each relaxed within its symmetry and searched for lower magnetic states in small cells. Those phases were picked from lists of known and predicted crystals by earlier calculations and learned potentials' estimates, so one may have been missed. Unmeasured cells that seem to be only the host with a little of the guest weren't counted."], "on HSE06": ["Our DFT code then relaxed the perfect cell and ten of the defect's structures in HSE06, on the same lattice. The perfect cell's atoms hardly moved. The valence-band top and the gap of 3.03 eV are HSE06's by our DFT code for the crystal's own cell, whose atoms were relaxed likewise, but on a k-mesh and with its symmetry kept. That hardly changed the gap.", "The study in r²SCAN has these doubts. The closed shell at a charge of +3 came out unstable beside a stable open one, from whose structure it may not have been started. So a lower form or spin of it may have been missed, and its energy and levels aren't settled. The hybrid started only from its structures, so a level beside a charge of +3 isn't settled here either.", "At each structure's end our DFT code searched for a lower electronic state, with the net spin free. The atoms were held in that search, so it can miss a state that is lower only once they have moved. For the states that count it found none more than 0.03 eV lower.", "With r²SCAN, VASP also relaxed the states that are stable or nearly so in a larger supercell, of 96 atoms whose images lie 13.4 Å apart, and corrected them likewise. That changed their energies by +0.50 eV at +5, +0.15 eV at +4, +0.35 eV at +3, +0.07 eV at +2, −0.03 eV at +1, −0.03 eV at 0 and 0.00 eV at −1. HSE06 wasn't run in that cell, and its energies at those charges are given the same changes. A still larger cell might move a level by up to as much again, either way. Any other charge takes the change of the nearest one that was repeated without a trapped carrier. Where its own hole is spread and not trapped, that state takes the change of the one without it.", "As the Fermi level rises through the gap, the defect's charge seems to go from +5 to +2, then +1, then 0, then −1. (+5/+2) isn't settled, and came out 0.12 eV above the valence-band top and 2.92 eV below the conduction-band bottom.", "Counting from the valence-band top, the study from r²SCAN's energies, in the same gap, has (+5/+2) at 0.03 eV; (+2/+1) at 0.14 eV; (+1/0) unsettled at 0.83 eV; (0/−1) at 1.47 eV. That study's energy at a charge of 0 isn't plain r²SCAN's, whose self-interaction tends to spread a carrier. The trapped hole's energy is taken from its orbital, as calculated in the same structure without that carrier. Not all of that study's levels are settled.", "At a charge of −1, it has 4 Zn at 2.49 Å, where S had 4 Zn at 2.34 Å. At a charge of 0, with one unpaired electron and 47% of the atoms' spin on one Sb, it has 4 Zn at 2.52 to 2.64 Å, where S had 4 Zn at 2.34 Å. At a charge of +1, with two unpaired electrons and 50% of the atoms' spin on one Sb, it has 4 Zn at 2.67 to 2.71 Å, where S had 4 Zn at 2.34 Å. At a charge of +2, with one unpaired electron and 50% of the atoms' spin on one Sb, it has 4 Zn at 2.70 to 2.99 Å and 1 Se at 2.71 Å, where S had 4 Zn at 2.34 Å, and lies 0.4 Å off the site, and one Se atom has moved 0.7 Å towards the defect's site. At a charge of +5, it has 2 S at 2.50 Å and 1 Se at 2.56 Å, where S had 4 Zn at 2.34 Å (of which 4 Zn are now 3.21 to 4.01 Å away), and lies 1.9 Å off the site, and one Zn atom has moved 2.8 Å away from the defect's site.", "At a charge of +3 it can rearrange, but the best such structure that was found misses being stable by 0.21 eV where it comes nearest: it has 2 Se at 2.72 Å and 4 Zn at 2.80 to 3.01 Å, where S had 4 Zn at 2.34 Å, and lies 0.5 Å off the site, and 2 Se atoms have moved 0.8 Å towards the defect's site.", "The defect's own relaxation in HSE06 gained 0.02 eV at +5, 0.02 eV at +4, 0.03 eV at +3, 0.02 eV at +2, 0.02 eV at +1, 0.01 eV at 0 and 0.00 eV at −1. With self-interaction taken out, the study in r²SCAN traps a hole 1.47 eV from the valence-band top, at a charge of 0. Methods can differ by half an eV or more on such a carrier, even on one structure.", "Of that relaxation, 0.12 eV is the correction for the cell's size, mostly for the ions' polarisation beyond it. The motion and its forces are only those within the cell. By the forces that set off that motion, the phonons' mean energy is 25 meV, and so the Huang–Rhys factor is 20. That makes the band 0.26 eV wide at half its height in the cold, and 0.39 eV at 300 K. The two states' parabolas cross 0.65 eV up, which is the classical barrier to capture without light. Any error in HSE06's gap passes into these energies. Stiff modes rule the phonons' mean energy, so the Huang–Rhys factor is a lower bound. This hybrid's light, as it's calculated here, wasn't checked against measurement.", "That near the valence-band top, and at so high a charge, (+5/+2) and (+2/+1) may not lie in the gap at all, given the error of the correction for the cell's size. At a charge of +5 the correction for the cell's size is 3.7 eV. It takes the charge as a point, and hasn't been tested here at so high a charge, so what rests on that state is less sure than usual.", "HSE06 often makes so wide a gap too narrow, by a few tenths of an eV or, in the widest, by over 2 eV, so levels may lie further from one edge or both than is given, and one just inside the true gap may be missed."], "on DD-RSH-CAM": ["Our DFT code then relaxed the perfect cell and ten of the defect's structures in DD-RSH-CAM, on the same lattice. The perfect cell's atoms hardly moved. The valence-band top and the gap of 3.71 eV are DD-RSH-CAM's by our DFT code for the crystal's own cell, whose atoms were relaxed likewise, but on a k-mesh and with its symmetry kept. That widened the gap by 0.01 eV. DD-RSH-CAM's share of exact exchange falls from 100% at short range to 18% at long range, which is the inverse of the crystal's electronic permittivity, and is half way between at 0.4 Å.", "The study in r²SCAN has these doubts. The closed shell at a charge of +3 came out unstable beside a stable open one, from whose structure it may not have been started. So a lower form or spin of it may have been missed, and its energy and levels aren't settled. The hybrid started only from its structures, so a level beside a charge of +3 isn't settled here either.", "At each structure's end our DFT code searched for a lower electronic state, with the net spin free. The atoms were held in that search, so it can miss a state that is lower only once they have moved. For the states that count it found none more than 0.03 eV lower.", "With r²SCAN, VASP also relaxed the states that are stable or nearly so in a larger supercell, of 96 atoms whose images lie 13.4 Å apart, and corrected them likewise. That changed their energies by +0.50 eV at +5, +0.15 eV at +4, +0.35 eV at +3, +0.07 eV at +2, −0.03 eV at +1, −0.03 eV at 0 and 0.00 eV at −1. DD-RSH-CAM wasn't run in that cell, and its energies at those charges are given the same changes. A still larger cell might move a level by up to as much again, either way. Any other charge takes the change of the nearest one that was repeated without a trapped carrier. Where its own hole is spread and not trapped, that state takes the change of the one without it.", "As the Fermi level rises through the gap, the defect's charge seems to go from +5 to +2, then +1, then 0, then −1. (+5/+2) isn't settled, and came out 0.53 eV above the valence-band top and 3.18 eV below the conduction-band bottom. It takes more than one electron at once (negative U), and there the charge +4 lies 0.18 eV higher and +3 lies 0.20 eV higher. (+2/+1) lies 0.67 eV above the valence-band top and 3.03 eV below the conduction-band bottom. (+1/0) lies 1.21 eV above the valence-band top and 2.50 eV below the conduction-band bottom. (0/−1) lies 1.84 eV above the valence-band top and 1.87 eV below the conduction-band bottom.", "Counting from the valence-band top, the study from r²SCAN's energies, in HSE06's gap of 3.0 eV, has (+5/+2) at 0.03 eV; (+2/+1) at 0.14 eV; (+1/0) unsettled at 0.83 eV; (0/−1) at 1.47 eV. That puts (+5/+2) 3.01 eV, (+2/+1) 2.90 eV and (0/−1) 1.56 eV below HSE06's conduction-band bottom. That study's energy at a charge of 0 isn't plain r²SCAN's, whose self-interaction tends to spread a carrier. The trapped hole's energy is taken from its orbital, as calculated in the same structure without that carrier. Not all of that study's levels are settled.", "At a charge of −1, it has 4 Zn at 2.51 Å, where S had 4 Zn at 2.34 Å. At a charge of 0, with one unpaired electron and 49% of the atoms' spin on one Sb, it has 4 Zn at 2.54 to 2.63 Å, where S had 4 Zn at 2.34 Å. At a charge of +1, with two unpaired electrons and 51% of the atoms' spin on one Sb, it has 4 Zn at 2.68 to 2.71 Å, where S had 4 Zn at 2.34 Å. At a charge of +2, with one unpaired electron and 52% of the atoms' spin on one Sb, it has 1 Se at 2.71 Å and 4 Zn at 2.73 to 2.97 Å, where S had 4 Zn at 2.34 Å, and lies 0.4 Å off the site, and one Zn atom has moved 0.8 Å away from the defect's site. At a charge of +5, it has 2 S at 2.49 Å and 1 Se at 2.55 Å, where S had 4 Zn at 2.34 Å (of which 4 Zn are now 3.19 to 3.99 Å away), and lies 1.9 Å off the site, and one Zn atom has moved 2.8 Å away from the defect's site.", "At a charge of +3 it can rearrange, but the best such structure that was found misses being stable by 0.20 eV where it comes nearest: it has 2 Se at 2.71 Å and 4 Zn at 2.84 to 3.00 Å, where S had 4 Zn at 2.34 Å, and lies 0.5 Å off the site, and 2 Zn atoms have moved 0.9 Å away from the defect's site.", "The defect's own relaxation in DD-RSH-CAM gained 0.04 eV at +5, 0.04 eV at +4, 0.09 eV at +3, 0.06 eV at +2, 0.05 eV at +1, 0.02 eV at 0 and 0.01 eV at −1. With self-interaction taken out, the study in r²SCAN traps a hole 1.47 eV from the valence-band top, at a charge of 0. Methods can differ by half an eV or more on such a carrier, even on one structure.", "At a charge of 0 the defect can capture an electron from the conduction-band bottom, which frees 1.87 eV. The atoms then move, by 3.7 amu^½ Å in mass-weighted distance, and give 0.48 eV to phonons, so the emission peaks at 1.39 eV. Of that relaxation, 0.13 eV is the correction for the cell's size, mostly for the ions' polarisation beyond it. The motion and its forces are only those within the cell. By the forces that set off that motion, the phonons' mean energy is 25 meV, and so the Huang–Rhys factor is 19. That makes the band 0.26 eV wide at half its height in the cold, and 0.38 eV at 300 K. The two states' parabolas cross 1.0 eV up, which is the classical barrier to capture without light. Any error in DD-RSH-CAM's gap passes into these energies. Stiff modes rule the phonons' mean energy, so the Huang–Rhys factor is a lower bound. This hybrid's light, as it's calculated here, wasn't checked against measurement.", "At a charge of +5 the correction for the cell's size is 3.8 eV. It takes the charge as a point, and hasn't been tested here at so high a charge, so what rests on that state is less sure than usual."]}, "run_times": ["HSE06 single point, with a search for lower states, in our DFT code, 2 runs (48 atoms): 65 to 111 s each on 8 vCPUs (AMD EPYC, Intel Xeon).", "HSE06 relaxation, with a search for lower states, in our DFT code, 11 runs (48 atoms): 55 to 493 s each on 8 vCPUs (AMD EPYC, Intel Xeon).", "HSE06 band edges of the host in our DFT code (8 atoms): 5 s on 16 vCPUs (AMD EPYC).", "HSE06 relaxation of the host's own cell in our DFT code (8 atoms): 12 s on 8 vCPUs (AMD EPYC).", "HSE06 band edges of the host in our DFT code (8 atoms): 9 s on 8 vCPUs (AMD EPYC).", "DD-RSH-CAM single point, with a search for lower states, in our DFT code, 2 runs (48 atoms): 48 to 128 s each on 8 vCPUs (AMD EPYC).", "DD-RSH-CAM relaxation, with a search for lower states, in our DFT code, 11 runs (48 atoms): 63 to 874 s each on 8 vCPUs (AMD EPYC, Intel Xeon).", "DD-RSH-CAM band edges of the host in our DFT code (8 atoms): 8 s on 16 vCPUs (AMD EPYC).", "DD-RSH-CAM relaxation of the host's own cell in our DFT code (8 atoms): 11 s on 8 vCPUs (AMD EPYC).", "DD-RSH-CAM band edges of the host in our DFT code (8 atoms): 12 s on 8 vCPUs (AMD EPYC).", "HSE06 single point of a reference in our DFT code, 2 runs (2 to 32 atoms): 18 to 44 s each on 8 vCPUs (AMD EPYC).", "r²SCAN single point, with a search for lower states, in our DFT code, 6 runs (48 atoms): 29 to 113 s each on 8 vCPUs (AMD EPYC, Intel Xeon).", "r²SCAN single point of a reference in our DFT code, 2 runs (2 to 32 atoms): 7 s each on 8 vCPUs (AMD EPYC).", "G₀W₀ of the host in our DFT code (8 atoms): 8 s on 16 vCPUs (AMD EPYC).", "G₀W₀ of a doped supercell in our DFT code, 2 runs (48 atoms): 74 to 197 s each on 16 vCPUs (AMD EPYC)."]}